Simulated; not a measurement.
{"formula": "CaSc2S4", "space_group": "Pnma", "property": "point defect", "of": {"defect": "interstitial S"}, "method": {"name": "r²SCAN supercell at one k-point, searched from several starting structures in PBEsol, corrected for its size, and set against HSE06's band edges", "program": "VASP 6.6.1, with our DFT code for the band edges and the permittivity, and pydefect 0.10.1 for the correction"}, "notes": ["Charges from 0 to −2 were calculated, in a supercell of 84 atoms whose images lie 11.2 Å apart. There, at one mean-value k-point, away from Γ, VASP relaxed nine defect structures with PBEsol, and then, with r²SCAN, the best at each charge that the defect held. A relaxation stops, often at its first step in the second functional, once it is predicted to gain under 4 meV more in the first or 8 meV in the second, and that gain is counted. One that runs out of steps may have up to 50 meV left. The size correction (after Kumagai and Oba) uses a static permittivity of 17.9 to 20.0 by axis.", "Each charge's spin was chosen at a k-point that splits degenerate levels, and in PBEsol unless another came close there, so a higher one may be the true one. Only its likeliest places were calculated, so a lower one may have been missed. Only the nearest neighbours are listed, so longer bonds may be left out.", "The remaining notes are on the crystal's structure and ground state.", "The gap in r²SCAN is typically 20 to 30% too narrow, by our tests."], "values": {"host_band_gap_eV": 2.27, "stable_charges": [0, -2], "further_charges_may_be_stable": true, "transition_levels": [{"charges": "0/-2", "above_valence_band_eV": 1.96, "below_conduction_band_eV": 0.31}], "formation_energy_with_fermi_level_at_valence_band_top_eV": {"0": 1.36, "-1": 3.57, "-2": 5.28}, "formation_energy_with_fermi_level_in_mid_gap_eV": 1.36, "growth_for_these_energies": {"favours_the_defect": "most", "chemical_potentials_from_elements_at_0_K_eV": {"S": 0.0}, "in_equilibrium_with": ["elemental S"]}, "opposite_growth": {"chemical_potentials_from_elements_at_0_K_eV": {"S": -2.01}, "in_equilibrium_with": ["solid CaS from the Materials Project", "solid Sc₃S₄ (structure by analogy)"], "adds_to_formation_energy_eV": 2.01}, "capture_of_a_carrier": {"charge_before": -2, "captures": "hole", "zero_phonon_line_eV": 1.71, "relaxation_energy_eV": 1.07, "mean_phonon_energy_meV": 23, "huang_rhys_factor": 46.4, "classical_barrier_to_nonradiative_capture_eV": 0.1, "emission_peak_if_radiative_eV": 0.64, "emission_width_at_300_K_eV": 0.57}}, "structure": {"cell": {"a": 11.541, "b": 3.735, "c": 13.491}, "sites": [["Ca", "4c", 0.2399, 0.25, 0.1668], ["Sc", "4c", 0.0574, 0.25, 0.3879], ["Sc", "4c", 0.0857, 0.25, 0.9033], ["S", "4c", 0.0916, 0.25, 0.5748], ["S", "4c", 0.298, 0.25, 0.831], ["S", "4c", 0.3747, 0.25, 0.533], ["S", "4c", 0.4668, 0.25, 0.285]], "relaxed_in": "r²SCAN", "starting_structure": "a measured one from the Crystallography Open Database"}, "ground_state": {"method": "r²SCAN", "program": "our DFT code", "energy_above_hull_meV_per_atom": 0, "magnetic_order": "none"}, "notes_on_the_results": {"notes": ["Aligned by the mean electrostatic potential, HSE06's valence-band top lies 0.33 eV below r²SCAN's, and its conduction-band bottom 0.28 eV above r²SCAN's, whose gap is 1.66 eV with the supercell's settings. Unless it is said below, a deep level stays put while those edges move, so its depth changes by that edge's shift.", "The level (0/−2) takes more than one electron at once (negative U), and there the charge −1 lies 0.25 eV higher.", "At a charge of −2, it has 4 Sc at 2.53 to 2.93 Å, 1 Ca at 2.73 Å and 3 S at 2.75 to 2.78 Å. At a charge of 0, it has 1 S at 2.03 Å, and one S atom has moved 1.0 Å away from it.", "At a charge of −2 the defect can capture a hole from the valence-band top, which frees 1.71 eV. The atoms then move, by 7.7 amu^½ Å in mass-weighted distance, and give 1.07 eV to phonons, so the emission peaks at 0.64 eV. Of that relaxation, 0.15 eV is the correction for the cell's size, mostly for the ions' polarisation beyond it. The motion and its forces are only those within the cell. By the forces that set off that motion, the phonons' mean energy is 23 meV, and so the Huang–Rhys factor is 46. That makes the band 0.37 eV wide at half its height in the cold, and 0.57 eV at 300 K. The two states' parabolas cross 0.10 eV up, which is the classical barrier to capture without light. Any error in HSE06's gap passes into these energies. This capture is at the level (−1/−2), 1.71 eV above the valence-band top and 0.56 eV below the conduction-band bottom. That isn't among the levels above, since the state at a charge of −1 misses being stable by 0.25 eV where it comes nearest. In that state, with one unpaired electron and 72% of the atoms' spin on two S, it has 1 S at 2.39 Å and 3 Sc at 2.47 to 2.57 Å, and one S atom has moved 1.0 Å away from it. Stiff modes rule the phonons' mean energy, so the Huang–Rhys factor is a lower bound. In our tests in GaN, this method's emission peaks were 0.15 to 0.9 eV too low.", "No run was made at a positive charge, since the search stops where PBEsol shows no level of the defect's own for more holes, so such a state isn't ruled out."], "on_the_method": {"known_error": "This sort of defect wasn't checked systematically, but donors' levels deeper than 0.1 eV were 0.4 eV from measured ones on average, and anion vacancies' 0.6 eV; formation energies were 0.5 eV off for Schottky and Frenkel pairs, nearly all in halides, and a like calculation of neutral oxygen vacancies was 0.8 eV off."}}, "run_times": {"this_property": ["Our DFT code, r²SCAN single point (28 atoms, 20 k-points): 19 s on 4 vCPUs (Intel Xeon 6975P-C).", "Our DFT code, HSE06 single point with band energies (28 atoms, 24 k-points, bands at 2 k-points): 3.5 min on 32 vCPUs (AMD EPYC).", "Our DFT code, r²SCAN single point with band energies (28 atoms, 48 k-points, bands at 4 k-points): 11 s on 16 vCPUs (AMD EPYC).", "Our DFT code, r²SCAN DFPT Γ-point phonons, permittivity and Born charges with their ground state (28 atoms, 24 k-points, further k-points of its own for the field's response): 3.0 min on 16 vCPUs (AMD EPYC).", "pydefect, finite-size charge corrections, 17 runs: 2 to 8 s each on 4 vCPUs, summing to 57 s.", "Its runs, timed or not, include those on the perfect crystal, and any on an element, but not those behind its hull of competing phases."]}}